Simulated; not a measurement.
{"property": "adsorption energy", "adsorbate": "AsH3", "adsorbate_name": "arsine", "adsorbate_formula": "H3As", "surface": "bare amorphous InGaZnO₄", "series": ["Adsorption of the hydrides of Ge, As, Se and Br on bare amorphous InGaZnO₄, changing the element", "Adsorption of the hydrides of group 15 on bare amorphous InGaZnO₄, changing the element"], "definition": "The energy of the slab with one adsorbate, less those of the relaxed clean slab and the free adsorbate, so that a negative one means binding. It has no zero-point, thermal or spin–orbit term.", "method": "Plane-wave PAW DFT, with a dipole correction and Gaussian smearing of 0.01 eV, extrapolated to none. r²SCAN+rVV10 relaxed the slabs at a cutoff of 570 eV with the Γ point. rev-vdW-DF2, RPBE-D3, HSE06-D3 and ωB97M-V are self-consistent single points on those structures, at 510 eV (570 for ωB97M-V). D3 is the dftd3 library's, with zero damping for RPBE and Becke–Johnson damping for HSE06. The free adsorbate is in a box, at Γ. The DFT code's cutoffs are the middle of a smooth edge, and its single points have its search for lower electronic states. The slab's runs have no spin, and that with the adsorbate was tested for a magnetic state.", "slab": "The slab was cut from a glass that the learned potential PET-MAD-S 1.6 quenched from the melt, and that r²SCAN+rVV10 relaxed to zero stress. Its lower part is held, and carries three split water molecules. That potential placed the water, and annealed the slab, and r²SCAN+rVV10 then chose among several forms. Its cell has 51 O, 12 Zn, 12 In, 12 Ga and 6 H, and one adsorbate on one side, which is 0.86 per nm².", "search": "The learned potential PET-MAD with D3 proposed poses from 80 starts and 48 further moves. DFT took a few steps in 10 trials, and went on to relax 5. The search was for the whole molecule, and didn't look for its reactions, whose products may lie much lower. Starts were put in contact, so a barrier may lie between the gas and a structure here.", "known_errors": "Against 25 measured energies of small molecules on bare MgO, TiO₂ and ZnO, r²SCAN+rVV10 passed our check. It missed them by 0.12 eV on average (20% of their mean), always binding too strongly, and changes between like cases by 0.08 eV (23%). The other methods' errors in the energies were 9% in rev-vdW-DF2, 17% in RPBE-D3, 24% in HSE06-D3 and 19% in ωB97M-V. None of those adsorbates had As, so this case counts as unchecked. In 76 adsorptions of molecules on silicon and, less often, its oxide and nitride, mostly weak ones, the mean differences from our values corrected to CCSD(T) were 8% (0.05 eV) for r²SCAN+rVV10, 10% for rev-vdW-DF2, 12% for ωB97M-V, 15% for RPBE-D3 and 17% for HSE06-D3. In 70 random cases, two searches that were at least as thorough as this one differed by over 0.05 eV in five (by up to 1.2 eV, or about 50%), and in a sixth only one of them found a minimum with the molecule whole. So a lower structure is missed in a few per cent or more. In 25 cases, 1.3 to 2 times the area moved the energy by 0.02 eV on average (1%), and 0.19 at most. In 27 cases on nine crystalline faces, a slab half as thick again moved it by 0.01 eV on average (1%) and 0.08 at most, but on rutile TiO₂(110) the thickness moved it by up to 0.3 eV (12%). ", "notes": ["This is one patch of 1.2 nm² of one glass, whose sites differ from each other and from other patches'."], "adsorption_energy_eV": {"r²SCAN+rVV10": -1.0, "rev-vdW-DF2": -0.83, "RPBE-D3": -0.87, "HSE06-D3": -1.06, "ωB97M-V": -0.97}, "agreement": "The 5 functionals agree on the sign. They span 0.23 eV, or 23% of r²SCAN+rVV10's value.", "log10_of_the_desorption_rate_per_s": {"about": "Only an estimate, which takes the binding energy for the barrier. Its prefactor of 1e15 per second is assumed, and could be off by two or three powers of ten. Each 0.1 eV of error in the energy is about another, and r²SCAN+rVV10 mostly binds too strongly, so the true rate is probably higher, and may lie outside the range. A reaction may come first.", "150 °C": {"r²SCAN+rVV10": 3, "range_over_the_functionals": [2, 5]}, "300 °C": {"r²SCAN+rVV10": 6, "range_over_the_functionals": [6, 8]}}, "in_r²SCAN+rVV10": {"geometry": {"about": "A bond here is a distance within 0.4 Å of the sum of two covalent radii, or 0.3 Å with H.", "binding": "Its As is bonded to 1 Zn of the surface.", "bonds_to_the_surface": {"adsorbate As (which had bonds to 3 H) to surface Zn (which had bonds to 3 O)": {"ang": [2.49], "bond_index_ICOBI": [0.29]}}, "height_of_its_lowest_As_over_the_outermost_O_ang": 0.77, "its_most_changed_bonds_free_and_adsorbed_ang": {"As–H": [[1.516, 1.493], [1.516, 1.496], [1.516, 1.505]]}, "angles_free_and_adsorbed_deg": {"at its bonded As": [[91.4, 91.4, 91.5], [98.6, 98.8, 98.9]]}, "largest_move_in_the_slab_but_for_H_ang": {"Zn": 0.33}, "shortest_distance_to_its_periodic_images_ang": 8.56}, "parts_of_the_energy_eV": {"straining_the_slab": 0.24, "straining_the_adsorbate": 0.1, "joining_the_two_in_those_shapes": -1.34}, "rVV10's_term_within_the_whole_eV": -0.17, "bader_charges_e": {"net_on_the_adsorbate's_atoms": 0.2, "at_its_closest_bonds_before_and_after": {"adsorbate As (which had bonds to 3 H)": [0.75, 0.77], "surface Zn (which had bonds to 3 O)": [1.28, 1.21]}}, "dipole_of_the_free_adsorbate_debye": 0.24, "shift_of_the_vacuum_level_on_adsorption_eV": -0.85, "vibrations": {"about": "Harmonic and unscaled. The slab is fixed but for atoms bonded to the adsorbate (unless 6.5 or more times as heavy as their partner), so some modes are partly the slab's. The zero-point change is with all of it fixed. The adsorbed list has only modes with over 12% of their kinetic energy on the adsorbate, so it may lack the As–Zn stretching against the surface, in which mostly the slab's lighter atom moves. Modes against the surface are rough, and those under 100 cm⁻¹ aren't listed.", "free_per_cm": [2204, 2204, 2187, 1021, 1020, 929], "adsorbed_per_cm": [2312, 2288, 2245, 1005, 991, 887, 346, 303, 174, 167, 102], "change_of_zero_point_energy_on_adsorption_eV": 0.07}, "other_relaxed_structures": [{"binding": "Its As is bonded to 1 Ga of the surface.", "closest_bonds": ["adsorbate As (which had bonds to 3 H) to surface Ga (which had bonds to 4 O), 2.74 Å"], "energy_from_the_same_zero_eV": -0.77}, {"binding": "Its H is near enough to the surface's Zn for a long or partial bond.", "closest_bonds": ["adsorbate H (which had bonds to 1 As) to surface Zn (which had bonds to 3 O), 2.01 Å"], "energy_from_the_same_zero_eV": -0.64}], "structure": {"about": "In Å, from the slab's nearest atom, with z along the outward normal.", "cell_ang": [[10.829, 0.0, 0.0], [0.318, 10.751, 0.0], [0.0, 0.0, 28.0]], "adsorbate": ["As 0.01 -0.67 2.40", "H 0.56 -1.99 2.85", "H 0.77 0.22 3.35", "H -1.30 -0.71 3.11"], "nearest_atoms_of_the_slab": ["Zn 0.00 0.00 0.00", "O -1.85 -2.89 1.27", "O 1.09 -4.00 0.76", "Zn 2.28 -2.81 0.02", "Ga -0.76 -4.04 0.35", "O -1.86 -0.22 -0.56", "O 1.31 -1.27 -0.89", "Ga -2.30 -1.95 -0.25", "O 0.32 1.83 -0.37", "O 2.27 3.74 1.63"]}}, "orbital_levels_from_the_vacuum_eV": {"about": "A thin slab's edges differ from a thick crystal's, and may be those of either face. An empty level within 1.2 eV of the vacuum is left out.", "r²SCAN+rVV10": {"clean_slab_over_the_whole_zone": {"highest_filled": -7.22, "lowest_empty": -5.28}, "free_adsorbate": {"highest_filled": -7.06}, "with_the_adsorbate_on_the_mesh": {"highest_filled": -6.5, "lowest_empty": -4.42, "shares_of_those_on_the_adsorbate": [0.0, 0.01]}}, "HSE06": {"clean_slab_over_the_whole_zone": {"highest_filled": -8.01, "lowest_empty": -4.99}, "free_adsorbate": {"highest_filled": -7.54}, "with_the_adsorbate_on_the_mesh": {"highest_filled": -7.29, "lowest_empty": -4.12, "shares_of_those_on_the_adsorbate": [0.0, 0.01]}}}, "runs_below": "They are those on the slab with its adsorbate, and any that ran out of memory. The references' had like inputs, and are left out with their warnings. The first steps were stopped after six on purpose, which the DFT code can call a failure.", "run_times": ["search for poses with the learned potential PET-MAD-S 1.6.0 and D3 (97 atoms): 680 s on 16 vCPUs (Intel Xeon).", "r²SCAN+rVV10 first steps from several poses in the DFT code, 3 runs (97 atoms): 238 to 432 s each on 8 vCPUs (AMD EPYC, Intel Xeon).", "r²SCAN+rVV10 relaxation, 4 runs (97 atoms): 44 to 187 s each on 8 vCPUs (AMD EPYC, Intel Xeon).", "r²SCAN+rVV10 forces at displaced structures, for vibrations, in the DFT code (97 atoms): 774 s on 8 vCPUs (AMD EPYC).", "r²SCAN+rVV10 single point, 3 runs (97 atoms): 99 to 345 s each on 8 vCPUs (AMD EPYC, Intel Xeon).", "rev-vdW-DF2 and RPBE single points (97 atoms): 58 s on 8 vCPUs (Intel Xeon).", "HSE06 single point (97 atoms): 519 s on 8 vCPUs (Intel Xeon).", "ωB97M-V single point (97 atoms): 681 s on 8 vCPUs (AMD EPYC)."]}